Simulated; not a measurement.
{"formula": "MoRh3", "space_group": "P6_3/mmc", "property": "relaxed structure and formation energy", "method": {"name": "r²SCAN", "program": "dft", "known_error": "On alloys and other crystals with few anions or none in our tests, it missed measured formation enthalpies by 0.05 eV per atom and volumes by 1.5% on average."}, "notes": ["A learned potential took the relaxation's first steps, and DFT finished it. No distortion of lower symmetry was looked for, except any that an order of spins or orbitals brings, so the crystal may be unstable against one.", "The hull is built from a list of measured and predicted phases of these elements, in the same method. Most of those were relaxed by a learned potential and then loosely by DFT, which in a few left the potential's cell as it was.", "In our tests the cohesive energies of 22 transition metals missed by 0.4 eV per atom on average, and a compound carries its elements' errors in proportion.", "The states at the Fermi level are averaged over about 0.1 eV.", "The formation energy is relative to bcc Mo and fcc Rh."], "structure": {"cell": {"a": 5.459, "c": 4.339}, "sites": [["Mo", "2c", "1/3", "2/3", 0.25], ["Rh", "6h", 0.8333, 0.6666, 0.25]], "relaxed_in": "r²SCAN", "before_relaxation": {"source": "a measured one from the Crystallography Open Database", "space_group": "P6_3/mmc", "cell": {"a": 5.456, "c": 4.35}, "sites": [["Mo", "2c", "1/3", "2/3", 0.25], ["Rh", "6h", 0.833, 0.666, 0.25]]}}, "values": {"formation_energy_eV_per_atom": -0.262, "energy_above_hull_meV_per_atom": 0, "cohesive_energy_eV_per_atom": 5.75, "band_gap_eV": 0.0, "states_at_fermi_level_per_eV_per_atom": 0.84, "unenhanced_sommerfeld_coefficient_mJ_per_K2_per_mol_of_atoms": 1.97, "density_g_per_cm3": 12.0, "volume_Å3_per_atom": 14.0, "magnetic_order": "none", "dimensions_of_bonding": 3, "is_polar": false, "nearest_neighbours_Å": {"Mo–Rh": 2.68}, "neighbours": {"Mo": "12 Rh (6 at 2.68 and 6 at 2.73 Å) [anticuboctahedron]", "Rh": "4 Mo (2 at 2.68 and 2 at 2.73 Å) and 8 Rh (4 at 2.68 and 4 at 2.73 Å) [anticuboctahedron]"}, "shortest_distances_of_other_pairs_Å": {"Mo–Mo": 3.83}, "lowest_mixture_of_other_formulas": [{"formula": "MoRh5", "space_group": "Cmmm", "share_of_atoms": 0.5, "formation_energy_eV_per_atom": -0.178, "structure_is_from": "Alexandria"}, {"formula": "MoRh2", "space_group": "Pnma", "share_of_atoms": 0.5, "formation_energy_eV_per_atom": -0.256, "structure_is_from": "Alexandria"}], "energy_above_that_mixture_meV_per_atom": -45}, "measured": ["Measured at an unlisted temperature: a = 5.456 Å and c = 4.350 Å (Giessen et al., Journal of the Less-Common Metals 10, 147, 1966; COD 1523677). The relaxed volume is 0.1% smaller. In the measured cell, the relaxed fractional coordinates put every atom within 0.01 Å of its measured place.", "Measured: volume 14.02 Å³/atom (diffraction)."], "notes_on_the_results": {"notes": ["Learned potentials relaxed some other structures of this formula and put them higher, and DFT didn't calculate them. The nearest are in space groups Pm-3m and P-6m2, and are estimated to lie about 70 and 170 meV per atom higher.", "The relaxed crystal is itself among the listed phases, one from the Materials Project, and the Materials Project or the COD lists a sample in its space group.", "No lower state came from starting with parallel or opposed spins."]}, "run_times": {"relaxation_and_ground_state": ["r²SCAN single point, 15 runs (8 atoms): from 4 s (384 k-points, light settings) to 1.7 min (392 k-points, spin-polarised, light settings) on 4 vCPUs, summing to 10 min.", "r²SCAN single point, 2 runs (16 atoms, 192 k-points, spin-polarised, light settings): 23 to 24 s each on 16 vCPUs (AMD EPYC).", "r²SCAN relaxation (8 atoms, 441 k-points, 4 steps): 24 s on 4 vCPUs (AMD EPYC).", "r²SCAN single point with band energies (8 atoms, 441 k-points, bands at 166 k-points): 19 s on 4 vCPUs (AMD EPYC).", "Together these used 57 vCPU-minutes."]}}